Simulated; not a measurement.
{"formula": "Cu2GaCrO4", "space_group": "P-3m1", "property": "surface energy and band edges", "of": {"face": "(0 1 -1 1)", "termination": "half a plane of Cr, with O at 0.64 Å beneath it as cut"}, "method": {"name": "r²SCAN+U (U = 1 eV on Cr) on a slab", "program": "dft", "known_error": "Magnets with a gap are untested, and on ten faces of other crystals ionisation energies were on average 0.8 eV too low in r²SCAN and 0.4 eV off in HSE06, and up to 1.7 and 1.1 too low. No slab in those tests had a U."}, "notes": ["The slab was started in the crystal's magnetic order, and no other was tried at the face.", "The band edges are the crystal's own, and leave out the face's states in the gap.", "The moments are sizes, for each element's outermost atoms, however deep those lie. Each is within a sphere whose radius is about 0.4 of its atom's shortest bond, so a change in that bond at the face changes the value by that alone.", "The cut leaves half of one plane on each side, and a face that ends in a whole plane can have very different values.", "The cut breaks 8.7 Cr–O (1.99 Å) and 5.8 Ga–O (1.99 Å) bonds per nm², for the two new faces together.", "With a U, the d or f electrons at a face may have several states, and no other was sought.", "The slab is bare and stoichiometric. A learned potential (PET-OMat) chose its cut and starting positions, from which r²SCAN+U relaxed it, with its middle held. A reconstruction may have been missed.", "The remaining notes are on the crystal's structure and ground state.", "In our tests on oxides, the gap in r²SCAN with a U missed measured ones by 0.5 eV on average, and was about as often too wide as too narrow.", "r²SCAN+U can choose the wrong magnetic order, or give one to a crystal that really has none."], "caution": "The crystal's structure or ground state is in some doubt; see the notes after the results.", "structure": {"cell": {"a": 2.969, "c": 11.415}, "sites": [["Cu", "2d", "1/3", "2/3", 0.2505], ["Ga", "1a", 0, 0, 0], ["Cr", "1b", 0, 0, 0.5], ["O", "2d", "1/3", "2/3", 0.0883], ["O", "2d", "1/3", "2/3", 0.4112]], "relaxed_in": "r²SCAN+U (U = 1 eV on Cr)", "starting_structure": "a calculated one from the Open Quantum Materials Database", "slab": {"atoms": 224, "thickness_A": 17.6, "surface_cell": {"a": 5.93, "b": 23.4, "gamma": 90.0}}}, "values": {"surface_energy_J_per_m2": 1.39, "ionisation_energy_eV": 4.32, "electron_affinity_eV": 2.62, "gap_at_face_eV": 1.08, "empty_surface_states_below_conduction_bottom_eV": 0.61, "tensile_surface_stress_averaged_over_directions_N_per_m": 0.7, "outer_atoms_move_out_from_slab_middle_A": {"Cr": -0.33}, "moment_within_spheres_of_topmost_atoms_μB": {"Cr": 2.21}, "their_moment_within_spheres_in_the_crystal_μB": {"Cr": 2.44}}, "ground_state": {"method": "r²SCAN+U", "program": "dft", "energy_above_hull_meV_per_atom": 0, "magnetic_order": "antiferromagnetic"}, "notes_on_the_results": {"notes": ["HSE06 wasn't run on this slab, and so gives no band edges, but it gives the crystal a gap of 2.85 eV.", "Another cut of this face gives 1.42 J/m².", "The remaining notes are on the crystal's structure and ground state.", "In its magnetic order, a distortion shifts atoms by up to 0.01 Å, which is averaged out in the structure that is given."]}, "run_times": {"this_property": ["The learned potential PET-OMat, first guess at the structure, which DFT may not use (32 atoms): 8 s on 4 vCPUs (AMD EPYC).", "The learned potential PET-OMat, screening and relaxations of candidate slabs, 6 runs: from 8 s (at most 96 atoms) to 8.4 min (at most 179 atoms, 7 faces) on 16 vCPUs, summing to 22 min.", "r²SCAN+U relaxation in a fixed cell, 9 runs (spin-polarised, cell with vacuum): from 50 s (64 atoms, 6 k-points, 4 steps) to 7.8 min (224 atoms, 4 k-points, 3 steps) on 16 vCPUs (AMD EPYC), summing to 44 min.", "r²SCAN+U relaxation in a fixed cell, 2 runs (14 k-points, spin-polarised, cell with vacuum, 4 steps): 12 min (160 atoms) and 24 min (224 atoms) on 32 vCPUs.", "r²SCAN+U single point, 12 runs (spin-polarised): from 19 s (32 atoms, 40 k-points) to 12 min (224 atoms, 10 k-points, cell with vacuum) on 16 vCPUs (AMD EPYC), summing to 62 min.", "r²SCAN+U single point, 3 runs (spin-polarised, cell with vacuum): from 9.2 min (224 atoms, 10 k-points) to 28 min (224 atoms, 30 k-points) on 32 vCPUs (AMD EPYC), summing to 55 min.", "r²SCAN+U single point with band energies, 4 runs (spin-polarised): from 11 s (32 atoms, 25 k-points, bands at 1 k-point) to 21 min (224 atoms, 10 k-points, bands at 14 k-points, cell with vacuum) on 16 vCPUs (AMD EPYC), summing to 38 min.", "r²SCAN+U single point with band energies (224 atoms, 10 k-points, bands at 13 k-points, spin-polarised, cell with vacuum): 20 min on 32 vCPUs (AMD EPYC).", "HSE06 single point with band energies (32 atoms, 25 k-points, bands at 4 k-points, spin-polarised): 2.2 min on 16 vCPUs (AMD EPYC).", "HSE06 single point (64 atoms, 6 k-points, spin-polarised, cell with vacuum): 6.6 min on 16 vCPUs (AMD EPYC).", "Together these used 106 vCPU-hours.", "These runs were for 5 cuts of its faces together."]}}